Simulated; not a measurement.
{"formula": "Ti3CoNi2", "space_group": "P-3m1", "property": "plasma frequency and Fermi velocity", "method": {"name": "r²SCAN", "program": "The DFT code and BoltzTraP2 26.3.1", "known_error": "In our tests on 28 metals, its plasma frequencies missed the measured ones by 13% in the median and were mostly too high, most of all in the magnets Fe and FeSn, at 1.7 and 2.6 times the measured."}, "notes": ["BoltzTraP2 interpolated the bands from 2719 irreducible k-points. The sums over the Fermi surface are at 300 K, without spin–orbit coupling. The plasma frequency is Drude's, unscreened. All electrons are taken to have one mean free path λ, which isn't calculated. Correlations that make electrons heavier are left out.", "These are the figures of the magnetic order that is given, and can change much with that order.", "The remaining notes are on the crystal's structure and ground state.", "r²SCAN puts the magnetic metals Cr, Fe and Co too low in energy beside many of their compounds, so one that has been made can seem unstable, most of all where that element is among its competing phases.", "r²SCAN can give a metal moments that are too large, or that the real one lacks, and can choose the wrong order."], "values": {"plasma_frequency_eV": 3.01, "rms_fermi_velocity_1e5_m_per_s": 2.14, "resistivity_times_mean_free_path_1e-16_ohm_m2": 13.1, "lowest_plasma_frequency_eV": 2.6, "highest_plasma_frequency_eV": 3.19, "resistivity_times_mean_free_path_along_best_axis_1e-16_ohm_m2": 11.8, "resistivity_times_mean_free_path_along_worst_axis_1e-16_ohm_m2": 16.7, "spin_polarisation_of_current_percent": -8}, "structure": {"cell": {"a": 4.237, "c": 10.372}, "sites": [["Ti", "2c", 0, 0, 0.2484], ["Ti", "2d", "1/3", "2/3", 0.0849], ["Ti", "2d", "1/3", "2/3", 0.5872], ["Co", "2d", "1/3", "2/3", 0.8353], ["Ni", "1a", 0, 0, 0], ["Ni", "1b", 0, 0, 0.5], ["Ni", "2d", "1/3", "2/3", 0.3394]], "relaxed_in": "r²SCAN", "starting_structure": "a calculated one from the Alexandria database"}, "ground_state": {"method": "r²SCAN", "program": "dft", "energy_above_hull_meV_per_atom": 59, "magnetic_order": "ferrimagnetic"}, "notes_on_the_results": {"notes": ["The plasma frequency is 3.19 eV in the ab plane and 2.60 along c, with a root mean square of 3.01.", "The resistivity times λ is 11.8 × 10⁻¹⁶ Ω m² in the ab plane and 16.7 along c, with a harmonic mean of 13.1.", "The mean plasma frequency is 2.04 eV for the majority spin and 2.21 eV for the minority spin, which add in squares. In these sums the two spins have 0.64 and 0.37 states per eV and atom, with root-mean-square velocities of 1.82 and 2.61 × 10⁵ m/s. With one relaxation time, the current's spin polarisation is 8%, in favour of the minority spin."]}, "run_times": {"this_property": ["r²SCAN single point with band energies, 16 runs (12 atoms, 576 k-points, spin-polarised): from 27 s (bands at 68 k-points) to 63 s (bands at 320 k-points) on 16 vCPUs, summing to 11 min.", "BoltzTraP2, band interpolation and Boltzmann transport, 5 runs (12 atoms, 17 bands): from 7 s (68 irreducible k-points) to 58 s (2,719 irreducible k-points) on 4 vCPUs (AMD EPYC), summing to 95 s.", "Together these used 3.1 vCPU-hours."]}}